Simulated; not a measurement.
{"formula": "Y4Pd2Zn", "space_group": "R-3m", "property": "Bader charges", "method": {"name": "r²SCAN, with Bader's analysis of the density", "program": "our DFT code", "known_error": "In our tests on over 100 crystals, our DFT code's and VASP's mean charges of an element differed by 0.01 e in the median, and by about 0.3 e at most, in perchlorates, where our DFT code's match a calculation with all the electrons."}, "notes": ["Sites are numbered by element in the order of the structure's list, and are given only where an element's atoms differ by 0.05 e or more.", "A Bader charge is not an oxidation state: in a salt it's usually smaller, and in an alloy it also counts how the atoms share the space.", "Our own script averages the atoms' charges, and gives any maximum of the density on a bond between two like atoms of a non-metal or metalloid to those atoms.", "Electrons between the atoms, as in an electride, count as an atom's unless the density has a maximum there."], "structure": {"cell": {"a": 4.944, "c": 24.101}, "sites": [["Y", "6c", 0, 0, 0.1266], ["Y", "6c", 0, 0, 0.3774], ["Pd", "6c", 0, 0, 0.2503], ["Zn", "3a", 0, 0, 0]], "relaxed_in": "r²SCAN", "starting_structure": "a calculated one from the Alexandria database"}, "values": {"mean_charges_e": {"Y": 1.51, "Pd": -2.4, "Zn": -1.23}, "charges_of_unlike_sites_e": {"Y1": 1.47, "Y2": 1.54}, "mean_basin_volumes_Å3": {"Y": 18.2, "Pd": 36.4, "Zn": 24.4}}, "ground_state": {"method": "r²SCAN", "program": "our DFT code", "energy_above_hull_meV_per_atom": 73, "magnetic_order": "none"}, "run_times": {"this_property": ["Our DFT code, r²SCAN single point with Bader charges (7 atoms, 500 k-points): 31 s on 4 vCPUs (Intel Xeon)."]}}